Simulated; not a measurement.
{"formula": "Sr2ScSbO6", "space_group": "P2_1/c", "property": "point defect", "of": {"defect": "La on Sr's site"}, "method": {"name": "r²SCAN supercell at one k-point, searched from several starting structures in PBEsol, corrected for its size, and set against HSE06's band edges", "program": "VASP 6.6.1, with our DFT code for the band edges and the permittivity, and pydefect 0.10.1 for the correction"}, "notes": ["Charges from +1 to −1 were calculated, in a supercell of 80 atoms whose images lie 11.4 Å apart. There, at one mean-value k-point, away from Γ, VASP relaxed eleven defect structures with PBEsol, and then, with r²SCAN, the best at each charge that the defect held. A relaxation stops, often at its first step in the second functional, once it is predicted to gain under 4 meV more in the first or 8 meV in the second, and that gain is counted. One that runs out of steps may have up to 50 meV left. The size correction (after Kumagai and Oba) uses a static permittivity of 18 to 21 by axis.", "Where La has a partly filled d or f shell, its levels are less sure, since r²SCAN misplaces such a shell.", "The remaining notes are on the crystal's structure and ground state.", "The gap in r²SCAN is typically 20 to 30% too narrow, by our tests."], "caution": "Some of these results are doubtful; see the notes after them.", "values": {"host_band_gap_eV": 5.71, "stable_charges": null, "transition_levels": [{"charges": "+1/0", "above_valence_band_eV": null, "below_conduction_band_eV": null}, {"charges": "0/-1", "above_valence_band_eV": null, "below_conduction_band_eV": null}], "formation_energy_with_fermi_level_at_valence_band_top_eV": {"+1": -3.12, "0": null, "-1": 6.47}, "formation_energy_with_fermi_level_in_mid_gap_eV": -0.27, "growth_for_these_energies": {"favours_the_defect": "most", "chemical_potentials_from_elements_at_0_K_eV": {"La": -5.51, "Sr": -4.1}, "in_equilibrium_with": ["elemental Sb", "solid La₃SbO₇ from the Materials Project", "solid LaScO₃ from the Materials Project", "solid La₂ScSbO₇ (structure by analogy)"]}, "unpaired_electrons": {"+1": 0, "0": 1, "-1": 0}}, "structure": {"cell": {"a": 5.7, "b": 5.689, "c": 9.848, "beta": 125.3}, "sites": [["Sr", "4e", 0.254, 0.0167, 0.7503], ["Sc", "2a", 0, 0, 0], ["Sb", "2d", 0.5, 0, 0.5], ["O", "4e", 0.2001, 0.0074, 0.2568], ["O", "4e", 0.2641, 0.7212, 0.0296], ["O", "4e", 0.3098, 0.2333, 0.0297]], "relaxed_in": "r²SCAN", "starting_structure": "a calculated one from the Materials Project"}, "ground_state": {"method": "r²SCAN", "program": "our DFT code", "energy_above_hull_meV_per_atom": 0, "magnetic_order": "none"}, "notes_on_the_results": {"notes": ["Aligned by the mean electrostatic potential, HSE06's valence-band top lies 0.79 eV below r²SCAN's, and its conduction-band bottom 0.44 eV above r²SCAN's, whose gap is 4.47 eV with the supercell's settings. These values leave out spin–orbit coupling, which hardly changes the ground state's gap. Unless it is said below, a deep level stays put while those edges move, so its depth changes by that edge's shift.", "At a charge of +1, it has 9 O at 2.47 to 2.97 Å, where Sr had 9 O at 2.55 to 3.00 Å. At a charge of −1, it has 9 O at 2.29 to 3.00 Å, where Sr had 9 O at 2.55 to 3.00 Å. At a charge of 0 the defect has the localised electron. 30% of its orbital is on one Sb, with 49% in all on six O nearby. The Sb's 6 bonds to O, of 1.98 Å, lengthen by between 0.09 and 0.13 Å.", "The following capture's numbers are only for information, and aren't settled, since the energy of one of its two charges isn't. At a charge of 0 the defect can capture a hole from the valence-band top, which frees 4.77 eV. The atoms then move, by 1.9 amu^½ Å in mass-weighted distance, and give 1.42 eV to phonons, so the emission peaks at 3.36 eV. Of that relaxation, 0.35 eV is the correction for the cell's size, mostly for the ions' polarisation beyond it. The motion and its forces are only those within the cell. By the forces that set off that motion, the phonons' mean energy is 80 meV, and so the Huang–Rhys factor is 18. That makes the band 0.79 eV wide at half its height in the cold, and 0.83 eV at 300 K. The two states' parabolas cross 2.0 eV up, which is the classical barrier to capture without light. Any error in HSE06's gap passes into these energies.", "At a charge of 0 the electron is loosely trapped. In our tests such ones came out up to 1.1 eV deeper than in HSE06, so that charge's energy and levels aren't settled.", "These numbers aren't settled, and are only for information. The charges that came out stable are +1, 0 and −1. With the Fermi level at the valence-band top, the formation energy came out at 1.65 eV at a charge of 0. A localised carrier's energy is from an orbital of the distorted cell without it, and moves with its band edge from r²SCAN to HSE06. Counted from the valence-band top, the runs put the level (+1/0) at 4.77 eV and the level (0/−1) at 4.81 eV.", "O₂ is taken as no richer than at 1000 K and 1 bar, and all else is at 0 K. With the Fermi level less than 3.12 eV above the valence-band top its energy is below zero, so it would form until it had pushed the Fermi level back.", "Only the nearest neighbours are listed, so longer bonds may be left out. HSE06 often makes so wide a gap too narrow, by a few tenths of an eV or, in the widest, by over 2 eV, so levels may lie further from one edge or both than is given, and one just inside the true gap may be missed. The edges' error also passes into the formation energies of charged states, and of those with a shallow or localised carrier."], "on_the_method": {"known_error": "Twenty donors' levels were 0.15 eV from measured ones on average, but the seven deeper than 0.1 eV were 0.4 off and the worst 1.4; formation energies were 0.5 eV off for Schottky and Frenkel pairs, nearly all in halides, and a like calculation of neutral oxygen vacancies was 0.8 eV off."}}, "run_times": {"this_property": ["Our DFT code, r²SCAN single point (20 atoms, 36 k-points): 11 s on 4 vCPUs (Intel Xeon 6975P-C).", "Our DFT code, HSE06 single point with band energies (20 atoms, 24 k-points, bands at 3 k-points): 95 s on 16 vCPUs (Intel Xeon).", "Our DFT code, r²SCAN single point with band energies (20 atoms, 80 k-points, bands at 4 k-points): 30 s on 4 vCPUs (Intel Xeon).", "Our DFT code, r²SCAN DFPT Γ-point phonons, permittivity and Born charges with their ground state (20 atoms, 36 k-points, further k-points of its own for the field's response): 43 s on 16 vCPUs (AMD EPYC).", "pydefect, finite-size charge corrections, 16 runs: 2 s each on 4 vCPUs (Intel Xeon), summing to 32 s.", "Its runs, timed or not, include those on the perfect crystal, and any on an element, but not those behind its hull of competing phases."]}}